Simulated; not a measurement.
{"formula": "LaVF5", "space_group": "C2/c", "property": "Bader charges", "method": {"name": "r²SCAN+U (U = 1 eV on V), with Bader's analysis of the density", "program": "our DFT code", "known_error": "In our tests on over 100 crystals, our DFT code's and VASP's mean charges of an element differed by 0.01 e in the median, and by about 0.3 e at most, in perchlorates, where our DFT code's match a calculation with all the electrons."}, "notes": ["A Bader charge is not an oxidation state: in a salt it's usually smaller, and in an alloy it also counts how the atoms share the space.", "Our own script averages the atoms' charges, and gives any maximum of the density on a bond between two like atoms of a non-metal or metalloid to those atoms.", "The remaining notes are on the crystal's structure and ground state.", "In our tests on five chlorides and bromides, the gap in r²SCAN with a U was up to 1.5 eV too narrow. We have tested no fluoride, whose gap may be several eV too narrow.", "r²SCAN+U can choose the wrong magnetic order, or give one to a crystal that really has none."], "caution": "The crystal's structure or ground state is in some doubt; see the notes after the results.", "structure": {"cell": {"a": 9.493, "b": 6.835, "c": 8.022, "beta": 115}, "sites": [["La", "4e", 0, 0.4455, 0.25], ["V", "4a", 0, 0, 0], ["F", "4e", 0, 0.091, 0.25], ["F", "8f", 0.0086, 0.3053, 0.969], ["F", "8f", 0.2371, 0.0226, 0.6209]], "relaxed_in": "r²SCAN+U (U = 1 eV on V)", "starting_structure": "a calculated one from the Alexandria database"}, "values": {"mean_charges_e": {"La": 2.38, "V": 1.64, "F": -0.8}, "mean_basin_volumes_Å3": {"La": 18.8, "V": 10.7, "F": 16.9}}, "ground_state": {"method": "r²SCAN+U", "program": "our DFT code", "energy_above_hull_meV_per_atom": 103, "magnetic_order": "ferromagnetic", "kind_of_order_is_decided_in_this_method": false}, "notes_on_the_results": {"notes": ["The basins leave out 3% of the cell, where the density is under 0.001 electrons per bohr³.", "The remaining notes are on the crystal's structure and ground state.", "The magnetic order is undecided, since the lowest states are too close to rank with confidence."]}, "run_times": {"this_property": ["Our DFT code, r²SCAN+U single point with Bader charges (14 atoms, 192 k-points, spin-polarised): 30 s on 16 vCPUs (AMD EPYC)."]}}